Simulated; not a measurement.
{"formula": "BaSeS2", "space_group": "P-42_1m", "property": "core-level binding energy in X-ray photoemission", "of": {"line": "Ba 3d5/2"}, "method": {"name": "HSE06 without the valence electrons' spin–orbit coupling, with a core electron taken out of one atom in a supercell of 32 atoms, and the valence electrons relaxed (ΔSCF)", "program": "dft", "known_error": "In our tests without moments, this calculation in HSE06 put 15 measured lines of elements past Ti too low by 0.4 to 2.8 eV, and in our runs it put the 3d lines of Ba and Cs about 5 eV below estimates that add r²SCAN's shift to the metal's measured line, so only differences between one element's crystals should be set against measurements."}, "notes": ["The hole leaves the supercell charged. The DFT code adds 0.35 eV for its periodic images, with the electrons' permittivity of 6.1 to 6.4 that it gives in r²SCAN.", "Counted from the valence band's top, an energy tells as much of that top as of the atom's charge, and a spectrum that is counted from the Fermi level would lie higher.", "The energies are the calculation's own, with no measured line to set their scale. In the supercell, the DFT code's search for a lower state of the electrons was off. Satellites, vibrations and surfaces are left out.", "The remaining notes are on the crystal's structure and ground state.", "The gap in r²SCAN+rVV10 is typically 20 to 30% too narrow, by our tests."], "structure": {"cell": {"a": 7.051, "c": 4.088}, "sites": [["Ba", "2a", 0, 0, 0], ["Se", "2c", 0, 0.5, 0.1783], ["S", "4e", 0.1855, 0.6855, 0.4838]], "relaxed_in": "r²SCAN+rVV10", "starting_structure": "a calculated one from the Open Quantum Materials Database"}, "values": {"binding_energy_from_the_valence_band_top_eV": 774.95, "counted_from": "the valence band's top"}, "ground_state": {"method": "r²SCAN+rVV10", "program": "dft", "energy_above_hull_meV_per_atom": 0, "magnetic_order": "none"}, "notes_on_the_results": {"notes": ["The same calculation in plain r²SCAN gives 778.15 eV. Part of that difference is the core's own, and alike in all of the element's crystals."]}, "run_times": {"this_property": ["HSE06 single point (8 atoms, 64 k-points): 20 s on 16 vCPUs (Intel Xeon).", "r²SCAN DFPT permittivity and Born charges with their ground state (8 atoms, 80 k-points, further k-points of its own for the field's response): 43 s on 4 vCPUs (AMD EPYC).", "pydefect, image-charge correction: 2 s on 4 vCPUs (AMD EPYC).", "HSE06 ΔSCF core-level binding energy from a ground state and a spin-polarised core-hole run (32 atoms, 16 k-points): 18 min on 16 vCPUs (AMD EPYC).", "r²SCAN+rVV10 single point (8 atoms, 64 k-points): 9 s on 4 vCPUs (AMD EPYC).", "r²SCAN single point (8 atoms, 64 k-points): 7 s on 4 vCPUs (AMD EPYC).", "r²SCAN ΔSCF core-level binding energy from a ground state and a spin-polarised core-hole run (32 atoms, 16 k-points): 2.2 min on 16 vCPUs (Intel Xeon).", "Together these used 5.5 vCPU-hours."]}}